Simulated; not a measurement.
{"formula": "Na3MoO3N", "space_group": "Pmn2_1", "property": "piezoelectric response", "method": {"name": "r²SCAN, from the Berry phases and stresses of strained cells, the Born charges and the vibrations at Γ, at 0 K", "program": "dft", "known_error": "In our tests of r²SCAN on three crystals like wurtzite, d₃₃ was 2 to 20% from the measured one, and a soft crystal's coefficients, or those whose electrons' and atoms' parts largely cancel, can be much further off."}, "notes": ["The coefficients are the independent ones of one domain, in Voigt's notation, with x along a and y in the plane of a and b. e is for a held strain, and d for a free crystal. Both change sign in the inverted crystal.", "The remaining notes are on the crystal's structure and ground state.", "In a wide-gap oxide of Ti, V, Nb, Ta, Mo or W, the gap in r²SCAN is typically 0 to 15% below the measured edge of absorption, by our tests."], "values": {"largest_longitudinal_e_C_per_m2": 0.71, "largest_longitudinal_d_pC_per_N": 32.2, "largest_shear_d_pC_per_N": 36.8, "size_of_hydrostatic_d_pC_per_N": 9.0, "largest_longitudinal_g_mV_m_per_N": 408, "largest_thickness_coupling_k2_percent": 17.6, "largest_shear_thickness_coupling_k2_percent": 26.0, "largest_clamped_film_e31f_C_per_m2": 0.84, "largest_harvesting_figure_GPa": 11.6, "e_C_per_m2": {"e15": 0.16, "e24": 0.19, "e31": 0.29, "e32": 0.23, "e33": -0.71}, "d_pC_per_N": {"d15": 7.0, "d24": 11.2, "d31": 13.8, "d32": 9.4, "d33": -32.2}, "elastic_constants_GPa": {"C11": 76.4, "C12": 43.7, "C13": 36.6, "C22": 75.3, "C23": 33.5, "C33": 47.6, "C44": 16.8, "C55": 23.5, "C66": 17.5}}, "structure": {"cell": {"a": 7.281, "b": 6.204, "c": 5.554}, "sites": [["Na", "2a", 0, 0.1697, 0], ["Na", "4b", 0.2433, 0.329, 0.4977], ["Mo", "2a", 0, 0.8282, 0.4869], ["O", "2a", 0, 0.1101, 0.585], ["O", "4b", 0.208, 0.6875, 0.5868], ["N", "2a", 0, 0.8251, 0.1758]], "relaxed_in": "r²SCAN", "starting_structure": "a measured one from the Crystallography Open Database"}, "ground_state": {"method": "r²SCAN", "program": "dft", "energy_above_hull_meV_per_atom": 0, "magnetic_order": "none"}, "notes_on_the_results": {"notes": ["The longitudinal e is largest in size along c, at −0.71 C/m². Of that, +0.35 comes from the electrons with the atoms held, and −1.06 from the atoms' shifts.", "A plate's most nearly longitudinal thickness vibration has a coupling k² of up to 17.6%, with the plate's normal along c. Along it, the static permittivity with the cell held is 5.6, and the stiffness against stretching is 48 GPa. A shear thickness vibration's k² is up to 26.0%, with the normal along (x, y, z) = (0.54, 0.00, 0.84). Its motion is along (x, y, z) = (0.74, 0.00, −0.67), with an e of 0.46 C/m² in size and a stiffness at zero field of 12.4 GPa. The static permittivity along that normal is 5.4.", "In a film that its substrate holds in the plane, the transverse coefficient e₃₁,f, which is the charge on its faces for a stretch in the plane, is up to 0.84 C/m² in size, with the film's normal along c. With that normal, e₃₁,f is +0.84 C/m² for a stretch along (x, y, z) = (1.00, 0.00, 0.00), against +0.74 for one across that. Of the +0.84, −0.56 comes from the electrons with the atoms held, and +1.40 from the atoms' shifts. The harvesting figure e₃₁,f²/ε is up to 11.6 GPa, with the normal along c, where the film's relative permittivity is 6.8.", "In size, the largest longitudinal d is 32.2 pC/N, along c. The largest voltage coefficient g of a plate with electrodes on its faces, which is d over the free crystal's permittivity, both along its normal, is 408 mV m/N, along c. The largest shear coefficient of any cut is 36.8 pC/N in size, with the field along (x, y, z) = (0.56, 0.00, 0.83), and the shear in a plane that contains the field. The hydrostatic coefficient, which is the polarisation that an equal pressure on all sides gives, is 9.0 pC/N in size. For a field along the polar axis, in whichever sense gives the larger result, the least of the three principal strain coefficients is −13.8 pC/N."]}, "run_times": {"this_property": ["r²SCAN DFPT Γ-point phonons, permittivity and Born charges with their ground state (16 atoms, 36 k-points, further k-points of its own for the field's response): 26 s on 16 vCPUs (AMD EPYC).", "r²SCAN single point with Berry-phase polarisation, 7 runs (16 atoms, 80 k-points): 28 to 51 s each on 4 vCPUs (Intel Xeon), summing to 5.0 min.", "Together these used 27 vCPU-minutes."]}}